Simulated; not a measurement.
{"formula": "CsNaPtP2", "space_group": "Cmcm", "property": "spin–orbit splittings at the band edges", "method": {"name": "r²SCAN with spin–orbit coupling", "program": "dft", "known_error": "In our tests on 11 semiconductors with no atom heavier than tellurium, r²SCAN's split-off energies were typically 5% under the measured ones (in Carrier and Wei, arXiv:cond-mat/0403409), while its gaps are usually too narrow, and its spin splittings have had only one test against measurement (Sakano et al., arXiv:1205.3005)."}, "notes": ["The bands, and so the gap, were made self-consistent with spin–orbit coupling, with no atom moved.", "The crystal has an inversion, which with time reversal keeps every level twofold, so no band's spins are split.", "Coordinates of k are in the reciprocal axes of the conventional cell."], "caution": "The crystal's structure or ground state is in some doubt; see the notes after the results.", "values": {"r²SCAN_gap_without_the_coupling_eV": 0.59, "r²SCAN_gap_with_the_coupling_eV": 0.56, "valence_top_at": "zone-boundary point k = (0, 1, 0)", "conduction_bottom_at": "Γ", "valence_spin_splitting_meV": 0, "valence_spin_splitting_coefficient_α_eV_Å": 0, "conduction_spin_splitting_meV": 0, "conduction_spin_splitting_coefficient_α_eV_Å": 0}, "structure": {"cell": {"a": 6.648, "b": 12.398, "c": 6.04}, "sites": [["Cs", "4c", 0, 0.4021, 0.25], ["Na", "4c", 0, 0.7911, 0.25], ["Pt", "4a", 0, 0, 0], ["P", "8g", 0.164, 0.1222, 0.25]], "relaxed_in": "r²SCAN+rVV10", "starting_structure": "a calculated one, made by putting other elements into a structure from the Materials Project or the Crystallography Open Database and relaxing it with the learned potential PET-OMat"}, "ground_state": {"method": "r²SCAN+rVV10", "program": "dft", "energy_above_hull_meV_per_atom": 50, "magnetic_order": "none"}, "notes_on_the_results": {"notes": ["Without the coupling, neither edge is a threefold level that lies clear of the other bands, so no split-off energy is given.", "The remaining notes are on the crystal's structure and ground state.", "At its size, the gap in r²SCAN+rVV10 is typically 20 to 40% too narrow, by our tests, and can be under half the real one."]}, "run_times": {"this_property": ["r²SCAN single point, 2 runs (10 atoms): 9 s (48 k-points) and 15 s (144 k-points) on 4 vCPUs (Intel Xeon).", "r²SCAN single point with band energies (10 atoms, 96 k-points, bands at 114 k-points): 8 s on 16 vCPUs (Intel Xeon).", "r²SCAN single point with band energies (10 atoms, 96 k-points, bands at 8 k-points): 14 s on 4 vCPUs (Intel Xeon).", "r²SCAN+SOC single point with band energies (10 atoms, 72 k-points, with a search for the band edges over many further k-points): 6 s on 16 vCPUs (AMD EPYC).", "Together these used 6.3 vCPU-minutes."]}}